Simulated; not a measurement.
{"formula": "TbNiGe", "space_group": "Pnma", "property": "electric field gradients and quadrupole couplings", "method": {"name": "r²SCAN", "program": "our DFT code", "known_error": "In our tests on 74 crystals, 83 quadrupole couplings of various elements lay typically 10% from the measured ones, and within 25% four times in five, though small ones can be far off."}, "notes": ["The gradients are for atoms at rest. Vzz is the tensor's principal value of largest size. A coupling is the size of eQVzz/h, for the isotope's tabulated quadrupole moment Q (Stone, IAEA, INDC(NDS)-0833, 2021).", "The gradient at Ni is less sure than the known error says. In our repeats of gradients over 0.3 × 10²¹ V/m² that passed our other checks, our DFT code's and VASP's sizes differed by over a quarter at 17 of 48 sites of Ni and 12 of 44 of Ir, against 4% of all others.", "In our tests on five metals of lanthanides with 4f in the core, each relaxed in both codes, our DFT code's and VASP's gradients at atoms other than the lanthanide and Pt differed by up to a quarter, and small ones and their asymmetries by more.", "Any hyperfine field from the 4f moments of Tb is left out.", "The remaining notes are on the crystal's structure and ground state.", "Tb is calculated as trivalent, with its 4f electrons held in the core, so their moment and levels are left out. Its PAW file is pslibrary's, regenerated with an added f projector that was set by agreement with VASP."], "caution": "Some of these results are doubtful; see the notes after them.", "structure": {"cell": {"a": 6.956, "b": 4.219, "c": 7.232}, "sites": [["Tb", "4c", 0.0089, 0.25, 0.207], ["Ni", "4c", 0.3088, 0.25, 0.9188], ["Ge", "4c", 0.197, 0.25, 0.589]], "relaxed_in": "r²SCAN", "starting_structure": "a calculated one from the Materials Project"}, "values": {"sites": {"Tb": {"Vzz_1e21_V_per_m2": null}, "Ni": {"Vzz_1e21_V_per_m2": 3.07, "asymmetry": 0.82, "isotope": "61Ni", "quadrupole_coupling_size_MHz": 12.0, "highest_NQR_line_MHz": 6.66}, "Ge": {"Vzz_1e21_V_per_m2": 6.41, "asymmetry": 0.25, "Vzz_axis": "at 82° to its shortest bond (to Ni)", "isotope": "73Ge", "quadrupole_coupling_size_MHz": 30.4, "highest_NQR_line_MHz": 5.03}}}, "ground_state": {"method": "r²SCAN", "program": "our DFT code", "energy_above_hull_meV_per_atom": 0, "magnetic_order_without_4f_moments": "none"}, "notes_on_the_results": {"notes": ["In 10²¹ V/m², Vzz comes out as +4.14 (asymmetry 0.54) at Tb. That isn't given as a value, since the 4f electrons are frozen as a round shell, which leaves out their own gradient.", "By Löwdin's projections, Ge's p orbital along the axis of Vzz holds 1.05 electrons, and the two across it 1.13 each on average. These counts move charge from anions to cations, so they compare only between sites with like neighbours, and to about 0.03 electron. In our tests an imbalance of under 0.2 electron followed the gradient poorly.", "At Ni, a coarser mesh of k-points may change the gradient by up to a quarter, or by 0.04 × 10²¹ V/m² where it is small.", "Where the asymmetry is near 1, Vzz's sign and axis say little.", "The remaining notes are on the crystal's structure and ground state.", "Learned potentials relaxed some other structures of this formula and put them higher, and DFT didn't calculate them, so one may still be lower."]}, "run_times": {"this_property": ["Our DFT code, r²SCAN single point with electric field gradients (12 atoms, 924 k-points): 29 s on 16 vCPUs (AMD EPYC).", "Our DFT code, r²SCAN single point with electric field gradients (12 atoms, 400 k-points): 37 s on 4 vCPUs (AMD EPYC).", "Our DFT code, r²SCAN single point (12 atoms, 400 k-points): 64 s on 4 vCPUs (AMD EPYC).", "Together these used 14 vCPU-minutes."]}}